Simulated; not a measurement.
{"material": "monolayer MoSSe (Se side down) on AuAl₂(111)", "family": "contacts to monolayer semiconductors", "design": {"channel": "Se-down-MoSSe", "contact": "AuAl2", "face": null}, "system": "monolayer MoSSe (Se side down) on AuAl₂(111)", "channel": "MoSSe (Se side down)", "contact": "AuAl₂", "contact_structure": "fluorite", "contact_face": "(111)", "method": "One unstrained sheet on a slab of the contact, relaxed in r²SCAN+rVV10 by our DFT code, with 0.1 eV of Gaussian smearing, from a structure that the learned potential PET-MAD had chosen and relaxed. The Fermi level and the electrostatic potential are from r²SCAN+rVV10 single points in our DFT code. The work of separation is from r²SCAN+rVV10 single points on the whole and its two parts, in our DFT code. The free sheet's HSE06 band edges, from our DFT code, with corrections for spin–orbit coupling and the k-mesh from r²SCAN+rVV10 in VASP 6.6.1 (our patched build), are placed by the electrostatic potential at the sheet's innermost atoms. The values are the cells' weighted mean. The sheet can shift the work function even of this contact's underside, so that is taken from a single point on each bare slab, with the contact's atoms left in place, in r²SCAN+rVV10 in our DFT code. The change in the vacuum level is counted from that bare underside too, so it includes any change that the sheet makes by moving the contact's top atoms.", "check_against_measurements": {"summary": "Against published spectra of 18 monolayers on clean conductors (such as those of Bruix et al.), hole barriers were 0.20 eV off (root mean square, and 0.64 at worst), and the change from one channel to another 0.13 eV off, while three monolayer transistors' electron barriers (Xing et al. and Liu et al.) were 0.16 to 0.63 eV under the calculated ones. The change from one contact to another is much less sure: in those spectra it was 0.23 eV off, no better than predicting no change (0.20), and in devices, mostly of thicker flakes that were calculated as one sheet, it was 0.34 eV off against 0.42, a gain that rests on one laboratory's series, with only 5 of 14 large calculated changes measured at half their size or more. One more measured contact gave no result, as its relaxation didn't settle. A later comparison, with one spectrum each of MoSSe, WSSe, PtTe₂, phosphorene, arsenene and PbI₂ (such as that of Sakano et al.), was worse: their hole barriers were 0.38 eV off (0.73 for phosphorene), and a change of channel 0.41 eV, against 0.73 for predicting none. Beyond those, only the dichalcogenides of Mo and W, PtSe₂, InSe and GaSe were compared. The other properties, the metallic compounds and most of the other contacts weren't.", "properties": {"electron barrier": {"bar": "missed, with an error of 0.23 eV in a change of contact in spectra, against 0.20 for predicting no change, though it met the bar in devices and, over all the spectra, for a change of channel", "least_change_taken_as_resolved": "0.45 eV"}, "hole barrier": {"bar": "missed, with an error of 0.23 eV in a change of contact in spectra, against 0.20 for predicting no change, though it met the bar in devices and, over all the spectra, for a change of channel", "least_change_taken_as_resolved": "0.45 eV"}}, "failed": {"a barrier's change between two contacts, against spectra": "an error in a change of 0.23 eV, against a bar of 0.40 and 0.20 for predicting no change, though it beat that against devices"}}, "limits": "This is an ideal, clean and static contact to an undoped sheet, unlike a metal that is evaporated straight onto one. The free sheet's edges are moved rigidly, which leaves out the contact's screening of the gap and the mixing of their states. Barriers read from transistors can be far lower. Only pure Fe, Co and Ni have spin, and no charge density wave is looked for, though a contact's free top layer can relax into one. A thin slab's work function and the change in its vacuum level swing with its thickness, and the sheet can settle differently on each slab. Here the two slabs' changes are 0.07 eV apart (1.6% of the work function).", "notes": ["its edges are moved with the potential at its middle, so once carriers enter a band that lies on one side, the barriers can be off by about 0.3 eV"], "definitions": "The electron barrier is the sheet's conduction edge less the Fermi level, and the hole barrier the Fermi level less its valence edge. The spacing is between the two facing planes of atoms. The work of separation parts the two without letting either relax.", "free_sheet": {"structure": "Janus 2H", "lattice_A": [3.237, 3.237], "ionisation_energy_eV": 5.588, "electron_affinity_eV": 3.641}, "values": {"electron_barrier_eV": 0.747, "hole_barrier_eV": 1.201, "work_function_of_slab_underside_eV": 4.337, "vacuum_level_change_on_adding_sheet_eV": 0.787, "rigid_work_of_separation_J_per_m2": 0.592, "spacing_between_outer_planes_A": 2.614}, "cells": [{"contact_thickness": "9 planes", "contact_strains": [0.0099, 0.0099], "area_A2": 63.51, "weight": 0.5, "values": {"electron_barrier_eV": 0.696, "hole_barrier_eV": 1.251, "work_function_of_slab_underside_eV": 4.248, "vacuum_level_change_on_adding_sheet_eV": 0.822, "rigid_work_of_separation_J_per_m2": 0.628, "spacing_between_outer_planes_A": 2.591}, "largest_force_eV_per_A": 0.024, "structure_from_learned_potential": {"cell_A": [[-1.618, 8.409, 0.0], [-6.473, -5.606, 0.0], [0.0, 0.0, 28.113]], "symbols": ["Mo", "S", "Se", "Mo", "S", "Se", "Mo", "S", "Se", "Mo", "S", "Se", "Mo", "S", "Se", "Mo", "S", "Se", "Mo", "S", "Se", "Al", "Al", "Al", "Al", "Au", "Au", "Au", "Au", "Al", "Al", "Al", "Al", "Al", "Al", "Al", "Al", "Au", "Au", "Au", "Au", "Al", "Al", "Al", "Al", "Al", "Al", "Al", "Al", "Au", "Au", "Au", "Au", "Al", "Al", "Al", "Al"], "positions_A": [[-9.71, 1.851, 19.531], [-9.69, 3.713, 21.084], [-9.688, 3.721, 17.853], [-11.303, 4.654, 19.565], [-11.326, 6.52, 21.113], [-11.323, 6.52, 17.905], [-8.084, 4.654, 19.532], [-8.074, 6.529, 21.069], [-8.136, 6.545, 17.851], [-9.719, 7.473, 19.566], [-9.713, 9.341, 21.084], [-9.717, 9.335, 17.853], [-4.86, 4.632, 19.565], [-4.868, 6.53, 21.068], [-4.847, 6.466, 17.85], [-6.47, 7.455, 19.506], [-6.471, 9.306, 21.068], [-6.424, 9.356, 17.85], [-8.088, 10.254, 19.531], [-8.101, 12.113, 21.084], [-8.091, 12.109, 17.854], [-0.765, 4.182, 15.182], [-4.089, 1.366, 15.183], [-0.005, -0.003, 15.192], [-3.247, -2.757, 15.178], [-2.434, -0.445, 14.469], [-5.643, -3.288, 14.47], [-3.24, 3.732, 14.541], [-6.5, 0.914, 14.472], [-1.614, 1.881, 13.677], [-4.86, -0.937, 13.657], [-2.45, 6.069, 13.678], [-5.659, 3.25, 13.678], [-6.473, 0.934, 11.883], [-3.237, 3.737, 11.883], [-5.664, -3.27, 11.883], [-2.428, -0.467, 11.883], [-1.618, 1.869, 11.066], [-4.855, -0.934, 11.066], [-2.428, 6.073, 11.066], [-5.664, 3.27, 11.066], [-0.809, 4.204, 10.187], [-4.046, 1.402, 10.187], [0.0, 0.0, 10.187], [-3.237, -2.803, 10.187], [-5.664, 3.27, 8.468], [-2.428, 6.073, 8.468], [-4.855, -0.934, 8.468], [-1.618, 1.869, 8.468], [-0.809, 4.204, 7.567], [-4.046, 1.402, 7.567], [0.0, 0.0, 7.567], [-3.237, -2.803, 7.567], [-6.473, 0.934, 7.0], [-3.237, 3.737, 7.0], [-5.664, -3.27, 7.0], [-2.428, -0.467, 7.0]]}, "structure_after_dft": {"cell_A": [[-1.618, 8.409, 0.0], [-6.473, -5.606, 0.0], [0.0, 0.0, 28.113]], "symbols": ["Mo", "S", "Se", "Mo", "S", "Se", "Mo", "S", "Se", "Mo", "S", "Se", "Mo", "S", "Se", "Mo", "S", "Se", "Mo", "S", "Se", "Al", "Al", "Al", "Al", "Au", "Au", "Au", "Au", "Al", "Al", "Al", "Al", "Al", "Al", "Al", "Al", "Au", "Au", "Au", "Au", "Al", "Al", "Al", "Al", "Al", "Al", "Al", "Al", "Au", "Au", "Au", "Au", "Al", "Al", "Al", "Al"], "positions_A": [[-9.709, 1.858, 19.477], [-9.686, 3.721, 21.011], [-9.686, 3.727, 17.774], [-11.306, 4.671, 19.511], [-11.322, 6.527, 21.049], [-11.322, 6.528, 17.825], [-8.081, 4.662, 19.477], [-8.07, 6.538, 20.991], [-8.134, 6.545, 17.764], [-9.722, 7.469, 19.512], [-9.71, 9.347, 21.012], [-9.714, 9.344, 17.775], [-4.846, 4.639, 19.512], [-4.865, 6.535, 20.99], [-4.84, 6.477, 17.765], [-6.467, 7.462, 19.442], [-6.465, 9.312, 20.99], [-6.428, 9.364, 17.764], [-8.084, 10.259, 19.477], [-8.096, 12.12, 21.011], [-8.091, 12.117, 17.775], [-0.766, 4.181, 15.187], [-4.088, 1.362, 15.188], [-0.005, -0.007, 15.184], [-3.25, -2.762, 15.187], [-2.432, -0.451, 14.452], [-5.648, -3.29, 14.451], [-3.241, 3.73, 14.542], [-6.498, 0.915, 14.452], [-1.614, 1.883, 13.755], [-4.859, -0.941, 13.738], [-2.455, 6.064, 13.755], [-5.655, 3.245, 13.755], [-6.473, 0.934, 11.896], [-3.237, 3.737, 11.896], [-5.664, -3.27, 11.896], [-2.428, -0.467, 11.896], [-1.618, 1.869, 11.125], [-4.855, -0.934, 11.125], [-2.428, 6.073, 11.125], [-5.664, 3.27, 11.125], [-0.809, 4.204, 10.276], [-4.046, 1.402, 10.276], [0.0, 0.0, 10.276], [-3.237, -2.803, 10.276], [-5.664, 3.27, 8.485], [-2.428, 6.073, 8.485], [-4.855, -0.934, 8.485], [-1.618, 1.869, 8.485], [-0.809, 4.204, 7.705], [-4.046, 1.402, 7.705], [0.0, 0.0, 7.705], [-3.237, -2.803, 7.705], [-6.473, 0.934, 7.048], [-3.237, 3.737, 7.048], [-5.664, -3.27, 7.048], [-2.428, -0.467, 7.048]]}}, {"contact_thickness": "12 planes", "contact_strains": [0.0099, 0.0099], "area_A2": 63.51, "weight": 0.5, "values": {"electron_barrier_eV": 0.797, "hole_barrier_eV": 1.15, "work_function_of_slab_underside_eV": 4.426, "vacuum_level_change_on_adding_sheet_eV": 0.751, "rigid_work_of_separation_J_per_m2": 0.557, "spacing_between_outer_planes_A": 2.638}, "largest_force_eV_per_A": 0.03, "structure_from_learned_potential": {"cell_A": [[-1.618, 8.409, 0.0], [-6.473, -5.606, 0.0], [0.0, 0.0, 31.57]], "symbols": ["Mo", "S", "Se", "Mo", "S", "Se", "Mo", "S", "Se", "Mo", "S", "Se", "Mo", "S", "Se", "Mo", "S", "Se", "Mo", "S", "Se", "Al", "Al", "Al", "Al", "Au", "Au", "Au", "Au", "Al", "Al", "Al", "Al", "Al", "Al", "Al", "Al", "Au", "Au", "Au", "Au", "Al", "Al", "Al", "Al", "Al", "Al", "Al", "Al", "Au", "Au", "Au", "Au", "Al", "Al", "Al", "Al", "Al", "Al", "Al", "Al", "Au", "Au", "Au", "Au", "Al", "Al", "Al", "Al"], "positions_A": [[-9.713, 1.851, 22.987], [-9.692, 3.713, 24.541], [-9.691, 3.721, 21.309], [-11.305, 4.655, 23.021], [-11.328, 6.52, 24.57], [-11.325, 6.52, 21.361], [-8.086, 4.654, 22.988], [-8.076, 6.529, 24.525], [-8.138, 6.545, 21.307], [-9.721, 7.474, 23.022], [-9.715, 9.341, 24.541], [-9.719, 9.336, 21.309], [-4.862, 4.632, 23.022], [-4.87, 6.529, 24.524], [-4.849, 6.466, 21.307], [-6.472, 7.455, 22.962], [-6.473, 9.306, 24.524], [-6.426, 9.356, 21.306], [-8.09, 10.254, 22.988], [-8.104, 12.113, 24.541], [-8.093, 12.109, 21.31], [-0.766, 4.18, 18.64], [-4.089, 1.363, 18.641], [-0.005, -0.005, 18.649], [-3.248, -2.759, 18.637], [-2.434, -0.447, 17.929], [-5.644, -3.29, 17.93], [-3.241, 3.73, 18.004], [-6.5, 0.912, 17.931], [-1.615, 1.88, 17.137], [-4.861, -0.939, 17.117], [-2.451, 6.066, 17.138], [-5.659, 3.248, 17.137], [-6.473, 0.934, 15.336], [-3.237, 3.737, 15.336], [-5.664, -3.27, 15.336], [-2.428, -0.467, 15.336], [-1.618, 1.869, 14.524], [-4.855, -0.934, 14.524], [-2.428, 6.073, 14.524], [-5.664, 3.27, 14.524], [-0.809, 4.204, 13.647], [-4.046, 1.402, 13.647], [0.0, 0.0, 13.647], [-3.237, -2.803, 13.647], [-5.664, 3.27, 11.918], [-2.428, 6.073, 11.918], [-4.855, -0.934, 11.918], [-1.618, 1.869, 11.918], [-0.809, 4.204, 11.054], [-4.046, 1.402, 11.054], [0.0, 0.0, 11.054], [-3.237, -2.803, 11.054], [-6.473, 0.934, 10.199], [-3.237, 3.737, 10.199], [-5.664, -3.27, 10.199], [-2.428, -0.467, 10.199], [-3.237, -2.803, 8.464], [0.0, 0.0, 8.464], [-4.046, 1.402, 8.464], [-0.809, 4.204, 8.464], [-6.473, 0.934, 7.567], [-3.237, 3.737, 7.567], [-5.664, -3.27, 7.567], [-2.428, -0.467, 7.567], [-5.664, 3.27, 7.0], [-2.428, 6.073, 7.0], [-4.855, -0.934, 7.0], [-1.618, 1.869, 7.0]]}, "structure_after_dft": {"cell_A": [[-1.618, 8.409, 0.0], [-6.473, -5.606, 0.0], [0.0, 0.0, 31.57]], "symbols": ["Mo", "S", "Se", "Mo", "S", "Se", "Mo", "S", "Se", "Mo", "S", "Se", "Mo", "S", "Se", "Mo", "S", "Se", "Mo", "S", "Se", "Al", "Al", "Al", "Al", "Au", "Au", "Au", "Au", "Al", "Al", "Al", "Al", "Al", "Al", "Al", "Al", "Au", "Au", "Au", "Au", "Al", "Al", "Al", "Al", "Al", "Al", "Al", "Al", "Au", "Au", "Au", "Au", "Al", "Al", "Al", "Al", "Al", "Al", "Al", "Al", "Au", "Au", "Au", "Au", "Al", "Al", "Al", "Al"], "positions_A": [[-9.711, 1.858, 22.972], [-9.688, 3.722, 24.507], [-9.69, 3.729, 21.272], [-11.307, 4.67, 23.007], [-11.324, 6.526, 24.545], [-11.324, 6.526, 21.325], [-8.082, 4.661, 22.972], [-8.072, 6.537, 24.485], [-8.134, 6.543, 21.258], [-9.725, 7.47, 23.007], [-9.713, 9.346, 24.507], [-9.719, 9.34, 21.272], [-4.849, 4.637, 23.006], [-4.868, 6.534, 24.484], [-4.841, 6.478, 21.259], [-6.469, 7.461, 22.936], [-6.468, 9.311, 24.485], [-6.432, 9.363, 21.258], [-8.088, 10.258, 22.972], [-8.098, 12.118, 24.507], [-8.091, 12.116, 21.272], [-0.764, 4.185, 18.642], [-4.084, 1.369, 18.643], [0.0, -0.001, 18.616], [-3.244, -2.758, 18.644], [-2.428, -0.447, 17.891], [-5.645, -3.282, 17.891], [-3.237, 3.735, 17.969], [-6.492, 0.921, 17.891], [-1.613, 1.885, 17.157], [-4.855, -0.936, 17.143], [-2.446, 6.067, 17.157], [-5.651, 3.254, 17.157], [-6.473, 0.934, 15.335], [-3.237, 3.737, 15.335], [-5.664, -3.27, 15.335], [-2.428, -0.467, 15.335], [-1.618, 1.869, 14.523], [-4.855, -0.934, 14.523], [-2.428, 6.073, 14.523], [-5.664, 3.27, 14.523], [-0.809, 4.204, 13.692], [-4.046, 1.402, 13.692], [0.0, 0.0, 13.692], [-3.237, -2.803, 13.692], [-5.664, 3.27, 11.914], [-2.428, 6.073, 11.914], [-4.855, -0.934, 11.914], [-1.618, 1.869, 11.914], [-0.809, 4.204, 11.097], [-4.046, 1.402, 11.097], [0.0, 0.0, 11.097], [-3.237, -2.803, 11.097], [-6.473, 0.934, 10.247], [-3.237, 3.737, 10.247], [-5.664, -3.27, 10.247], [-2.428, -0.467, 10.247], [-3.237, -2.803, 8.476], [0.0, 0.0, 8.476], [-4.046, 1.402, 8.476], [-0.809, 4.204, 8.476], [-6.473, 0.934, 7.66], [-3.237, 3.737, 7.66], [-5.664, -3.27, 7.66], [-2.428, -0.467, 7.66], [-5.664, 3.27, 7.0], [-2.428, 6.073, 7.0], [-4.855, -0.934, 7.0], [-1.618, 1.869, 7.0]]}}], "notes_on_the_results": {"notes": ["the sheet is polar, so its ionisation energy and affinity are those of the side that faces the contact; on the free sheet's far side the vacuum level differs from that side's by +0.74 eV, in r²SCAN+rVV10"]}, "run_times": ["starting structure from the learned potential PET-MAD, 2 runs (57 to 69 atoms): 49 to 50 s each on 16 vCPUs (AMD EPYC).", "r²SCAN+rVV10 relaxation in our DFT code, 2 runs (57 to 69 atoms): 151 to 223 s each on 16 vCPUs (AMD EPYC).", "r²SCAN+rVV10 single point in our DFT code (57 atoms): 90 s on 16 vCPUs (AMD EPYC).", "r²SCAN+rVV10 single points on the whole and its two parts in our DFT code, 2 runs (57 to 69 atoms): 142 to 153 s each on 16 vCPUs (AMD EPYC).", "r²SCAN+rVV10 single point in our DFT code (69 atoms): 93 s on 60 vCPUs (AMD EPYC).", "single point in r²SCAN+rVV10, in our DFT code (36 atoms): 52 s on 8 vCPUs (AMD EPYC).", "single point in r²SCAN+rVV10, in our DFT code (48 atoms): 55 s on 16 vCPUs (AMD EPYC)."]}